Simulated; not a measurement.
{"formula": "Pd3Tl", "space_group": "I4/mmm", "property": "plasma frequency and Fermi velocity", "method": {"name": "r²SCAN", "program": "The DFT code and BoltzTraP2 26.3.1", "known_error": "In our tests on 28 metals, its plasma frequencies missed the measured ones by 13% in the median and were mostly too high, most of all in the magnets Fe and FeSn, at 1.7 and 2.6 times the measured."}, "notes": ["BoltzTraP2 interpolated the bands from 301 irreducible k-points. The sums over the Fermi surface are at 300 K, without spin–orbit coupling. The plasma frequency is Drude's, unscreened. All electrons are taken to have one mean free path λ, which isn't calculated. Correlations that make electrons heavier are left out."], "caution": "The crystal's structure or ground state is in some doubt; see the notes after the results.", "structure": {"cell": {"a": 4.174, "c": 7.585}, "sites": [["Pd", "2a", 0, 0, 0], ["Pd", "4d", 0, 0.5, 0.25], ["Tl", "2b", 0, 0, 0.5]], "relaxed_in": "r²SCAN", "starting_structure": "a calculated one from the Materials Project"}, "values": {"plasma_frequency_eV": 5.75, "rms_fermi_velocity_1e5_m_per_s": 7.86, "resistivity_times_mean_free_path_1e-16_ohm_m2": 11.9, "lowest_plasma_frequency_eV": 5.46, "highest_plasma_frequency_eV": 6.29, "resistivity_times_mean_free_path_along_best_axis_1e-16_ohm_m2": 9.95, "resistivity_times_mean_free_path_along_worst_axis_1e-16_ohm_m2": 13.2}, "ground_state": {"method": "r²SCAN", "program": "dft", "energy_above_hull_meV_per_atom": 6, "magnetic_order": "none"}, "notes_on_the_results": {"notes": ["The plasma frequency is 5.46 eV in the ab plane and 6.29 along c, with a root mean square of 5.75. On their own k-mesh, these sums have 0.34 states per eV and atom at the Fermi level.", "The resistivity times λ is 13.2 × 10⁻¹⁶ Ω m² in the ab plane and 9.95 along c, with a harmonic mean of 11.9.", "The remaining notes are on the crystal's structure and ground state.", "The crystal lies 6 meV per atom above another structure of this formula, one from the Materials Project in space group I4/mmm too but with its atoms arranged differently."]}, "run_times": {"this_property": ["r²SCAN single point with band energies, 3 runs (4 atoms, 800 k-points): from 8 s (bands at 105 k-points) to 13 s (bands at 320 k-points) on 4 vCPUs (AMD EPYC), summing to 31 s.", "BoltzTraP2, band interpolation and Boltzmann transport, 2 runs (4 atoms, 4 bands): 9 s (301 irreducible k-points) and 10 s (105 irreducible k-points) on 4 vCPUs (AMD EPYC).", "Together these used 3.3 vCPU-minutes."]}}